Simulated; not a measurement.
{"formula": "ScMgCu4Sn2", "space_group": "P4/mmm", "property": "electric field gradients and quadrupole couplings", "method": {"name": "r²SCAN", "program": "dft", "known_error": "In our tests on 74 crystals, 83 quadrupole couplings of various elements lay typically 10% from the measured ones, and within 25% four times in five, though small ones can be far off."}, "notes": ["The gradients are for atoms at rest. Vzz is the tensor's principal value of largest size. A coupling is the size of eQVzz/h, for the isotope's tabulated quadrupole moment Q (Stone, IAEA, INDC(NDS)-0833, 2021). A site's number counts its element's sites in the structure's order.", "Spin–orbit coupling is left out, which can move the gradients at and beside Sn. In our tests it moved some heavy elements' by next to nothing, and Bi's in Bi₂Se₃ by over half."], "caution": "Some of these results are doubtful; see the notes after them.", "structure": {"cell": {"a": 4.393, "c": 6.646}, "sites": [["Sc", "1a", 0, 0, 0], ["Mg", "1d", 0.5, 0.5, 0.5], ["Cu", "4i", 0, 0.5, 0.2577], ["Sn", "1b", 0, 0, 0.5], ["Sn", "1c", 0.5, 0.5, 0]], "relaxed_in": "r²SCAN", "starting_structure": "a calculated one from the Open Quantum Materials Database"}, "values": {"sites": {"Sc": {"Vzz_1e21_V_per_m2": 0.13, "asymmetry": 0.0, "isotope": "45Sc", "quadrupole_coupling_size_MHz": 0.717, "highest_NQR_line_MHz": 0.154}, "Mg": {"Vzz_1e21_V_per_m2": 0.5, "asymmetry": 0.0, "isotope": "25Mg", "quadrupole_coupling_size_MHz": 2.42, "highest_NQR_line_MHz": 0.726}, "Cu": {"Vzz_1e21_V_per_m2": -1.14, "asymmetry": 0.49, "Vzz_axis": "at right angles to c", "isotope": "63Cu", "quadrupole_coupling_size_MHz": 6.06, "highest_NQR_line_MHz": 3.15}, "Sn1": {"Vzz_1e21_V_per_m2": -1.77, "asymmetry": 0.0}, "Sn2": {"Vzz_1e21_V_per_m2": 10.5, "asymmetry": 0.0}}}, "ground_state": {"method": "r²SCAN", "program": "dft", "energy_above_hull_meV_per_atom": 132, "magnetic_order": "none"}, "notes_on_the_results": {"notes": ["By Löwdin's projections, Cu's d orbitals hold 9.78 electrons, and dxy + dx²−y² − (dxz + dyz)/2 − dz² is +0.01, with z along the axis of Vzz. These counts move charge from anions to cations, so they compare only between sites with like neighbours, and to about 0.03 electron. A positive imbalance makes Vzz more positive, but uneven p orbitals, which aren't counted, often outweigh it.", "At Sc, Mg, Sn1 and Sn2, a coarser mesh of k-points may change the gradient by up to a quarter, or by 0.04 × 10²¹ V/m² where it is small."]}, "run_times": {"this_property": ["r²SCAN single point with electric field gradients (8 atoms, 3,042 k-points): 20 s on 16 vCPUs (Intel Xeon).", "r²SCAN single point with electric field gradients (8 atoms, 1,400 k-points): 64 s on 4 vCPUs (Intel Xeon).", "r²SCAN single point (8 atoms, 640 k-points): 48 s on 4 vCPUs (Intel Xeon).", "Together these used 13 vCPU-minutes."]}}